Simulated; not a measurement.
{"formula": "Rb2Cr(SO4)2·6H2O", "space_group": "P2_1/c", "property": "orbital make-up of the electronic states", "method": {"name": "r²SCAN+U (U = 1 eV on Cr), with Löwdin's projections of the states", "program": "our DFT code", "known_error": "In our tests on eleven compounds of Cr to Ni, VASP's U, which acts on other orbitals than our DFT code's, gave the d states 1 to 9 points more of the valence edge, in one made the lowest empty state another band's, and moved the d states' centre up by up to 0.4 eV and the anion's p down by up to 0.6 in the five where those were compared, while another choice of orbitals often changes a share by 10 to 60% of itself."}, "notes": ["Our DFT code projects the states on free atoms' orbitals, made orthogonal by Löwdin's method, and our own script averages over energy, so counts and shares are approximate.", "A shell's centre is the mean energy of the middle 80% of its filled states, over all its element's atoms, and its marks are the means around their 10% and 90% points. Its count includes its share of the bonds, so a formally empty shell has one too.", "Energies are from the valence-band top, and states are counted down to −12 eV, or −17 for Rb 4p. A shell may have gaps between its marks, so its centre is a mean and needn't be a level. Weight in a distant band can pull a mark far out, and the centre too.", "The U lowers the filled states of the shell that it acts on and raises the empty ones, so these figures depend on its size.", "The shares of the highest filled and the lowest empty state are means over any states that are degenerate with them. Those within 0.3 eV can differ, since a flatter band nearby can outweigh that state.", "The rest of the states lies in shells that aren't named, such as most elements' outer s, or in no orbital, as between the atoms. Most metals' empty p shells aren't projected on, so their neighbours' counts and shares take in part of that weight.", "These states are calculated without spin–orbit coupling, which would split Rb 4p.", "The remaining notes are on the crystal's structure and ground state.", "In our tests on oxides, the gap in r²SCAN with a U missed measured ones by 0.5 eV on average, and was about as often too wide as too narrow.", "r²SCAN+U can choose the wrong magnetic order, or give one to a crystal that really has none."], "caution": "Some of these results are doubtful; see the notes after them.", "structure": {"cell": {"a": 6.258, "b": 12.404, "c": 9.311, "beta": 104.83}, "sites": [["Rb", "4e", 0.3444, 0.1519, 0.6186], ["Cr", "2a", 0, 0, 0], ["H", "4e", 0.0186, 0.6972, 0.6771], ["H", "4e", 0.0833, 0.6063, 0.7962], ["H", "4e", 0.0866, 0.1225, 0.2392], ["H", "4e", 0.3186, 0.0903, 0.2086], ["H", "4e", 0.3222, 0.6447, 0.5322], ["H", "4e", 0.3376, 0.5654, 0.4023], ["S", "4e", 0.2787, 0.6357, 0.1096], ["O", "4e", 0.019, 0.1239, 0.7996], ["O", "4e", 0.0605, 0.6667, 0.1331], ["O", "4e", 0.1632, 0.1091, 0.1611], ["O", "4e", 0.2492, 0.5724, 0.9719], ["O", "4e", 0.2935, 0.57, 0.4965], ["O", "4e", 0.4017, 0.5684, 0.2369], ["O", "4e", 0.4112, 0.7339, 0.1029]], "relaxed_in": "r²SCAN+U (U = 1 eV on Cr)", "starting_structure": "a measured one from the Crystallography Open Database"}, "values": {"filled_shells": {"Rb 4p": {"electrons_per_atom": 6.0, "centre_eV": -11.36, "lower_mark_eV": -11.5, "upper_mark_eV": -11.1}, "Cr 3d": {"electrons_per_atom": 4.4, "centre_eV": -1.83, "lower_mark_eV": -6.2, "upper_mark_eV": 0.0}, "H 1s": {"electrons_per_atom": 0.3, "centre_eV": -9.89, "lower_mark_eV": -10.9, "upper_mark_eV": -7.1}, "S 3p": {"electrons_per_atom": 1.2, "centre_eV": -8.75, "lower_mark_eV": -10.1, "upper_mark_eV": -6.9}, "O 2p": {"electrons_per_atom": 4.9, "centre_eV": -6.04, "lower_mark_eV": -9.9, "upper_mark_eV": -3.4}}, "shares_within_0.3_eV_of_the_valence_band_top_percent": {"Cr 3d": 78, "O 2p": 14, "the rest": 7}, "shares_within_0.3_eV_of_the_conduction_band_bottom_percent": {"Cr 3d": 77, "O 2p": 13, "H 1s": 1, "the rest": 10}, "shares_of_the_highest_filled_state_percent": {"Cr 3d": 77, "O 2p": 15, "the rest": 7}, "shares_of_the_lowest_empty_state_percent": {"Cr 3d": 71, "O 2p": 12, "H 1s": 1, "the rest": 16}, "other_spins_edge_below_the_valence_band_top_eV": 3.24, "other_spins_edge_above_the_conduction_band_bottom_eV": 0.27, "top_and_bottom_have_opposite_spins": false}, "ground_state": {"method": "r²SCAN+U", "program": "our DFT code", "energy_above_hull_meV_per_atom": 26, "magnetic_order": "ferromagnetic", "kind_of_order_is_decided_in_this_method": false}, "notes_on_the_results": {"notes": ["What a shell has below the lowest energy that is counted, as in the 2s bands of N, O and F, is left out, so its count can be short. That limit may run through a band here, so the marks and centres of H 1s and S 3p may depend on it.", "The highest energy at which Rb 4p holds most of the states is −11.21 eV, and the next band begins 0.25 eV above that.", "The remaining notes are on the crystal's structure and ground state.", "The magnetic order is undecided, since the lowest states are too close to rank with confidence.", "The electrons with a U may settle in several states, and this is the lowest that a search found in this cell."]}, "run_times": {"this_property": ["Our DFT code, r²SCAN+U single point with density of states (62 atoms, 36 k-points, 270-point k-mesh for the density of states, spin-polarised): 3.4 min on 16 vCPUs (AMD EPYC)."]}}